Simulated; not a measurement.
{"material": "amorphous Si₀.₈In₀.₂O₁.₁₆N₀.₅ on 4H-SiC", "family": "amorphous insulators on GaN and silicon carbide", "design": {"channel": "4H-SiC", "host": "Si", "guest": "In", "share": 0.2, "nitrogen": 0.3}, "what": "band alignment of amorphous Si₀.₈In₀.₂O₁.₁₆N₀.₅ on 4H-SiC(0001)", "method": "The line-up is the mean of 10 stacks in r²SCAN, and the insulator's edges are the median of 5 vibrating cells in dielectric-dependent PBE0. All were quenched with the learned potential PET-MAD. The channel's edges are HSE06's, with spin–orbit coupling. The code is our DFT code, but for the channel's lattice and spin–orbit shift and the permittivity, which are VASP's. The interfaces are abrupt, with no interlayer. A stack has a gap if r²SCAN gives it over 0.3 eV at its one k-point. The others are averaged in, and the barriers are unsound if they are the majority. The optical permittivity is from r²SCAN in VASP.", "check_against_measurements": {"summary": "Barriers for holes were compared with 18 photoemission values from three groups, mostly of simple oxides on GaN. A change of insulator within one group's values was 0.63 eV off, against 1.03 eV for predicting no change, but among the metal oxides alone it was hardly better than predicting no change. Barriers for electrons failed the same check (1.6 eV off, no better than no change), and oxynitrides, the interface's own dipole and the other properties are unchecked.", "properties": {"barrier for holes": {"bar": "missed, with an error in a change of 0.63 eV, where 0.5 was allowed and predicting no change gives 1.03", "least_change_taken_as_resolved": "0.65 eV"}}, "failed": {"barrier for electrons": "an error in a change of 1.63 eV, against a bar of 0.50 and 1.60 for predicting no change"}}, "known_limit": "Against 12 measured cases on GaN and SiC, ten of this method's conduction edges were within about 0.8 eV, as often high as low. MgO's was about 3 eV too low, and that of an oxide of Al and Ti 1.5 eV too high. So a change in the barrier for electrons between insulators was no better than predicting none.", "caveats": ["By our own rule, a cell is partly crystallised if its cations' strongest Bragg peak is over half a perfect crystal's. Glassy ones have 0.15 to 0.4 of it, and some lie between.", "The hybrid's gaps of these glasses can miss those of real films by about 2 eV either way. Silica's is 9.9 eV against a measured 8.9 (Afanas'ev and Stesmans, 2000), and MgO's barriers on GaN are 2.3 eV for holes and 0.1 for electrons, against a measured 1.2 and 2.8 (Supardan and colleagues, 2019)."], "against_photoemission": "This very pair wasn't compared. In the check's SiO₂ on 4H-SiC, the insulator's conduction edge over the channel's valence edge is 0.13 eV above one group's measured value, and the barrier for holes is 0.88 eV above one group's measured value. Nitrogen moves the valence edge, and this design may miss by another amount.", "percent_of_stacks_with_a_gap": 70.0, "channel_gap_ev": 3.137, "values": {"electron_barrier_ev": 0.689, "hole_barrier_ev": 1.432, "insulator_gap_ev": 5.258, "density_g_cm3": 3.152, "optical_permittivity": 2.865}, "standard_errors_of_sampling": {"electron_barrier_ev": 0.377, "hole_barrier_ev": 0.152, "insulator_gap_ev": 0.372, "density_g_cm3": 0.066, "optical_permittivity": 0.06}, "partly_crystallised_but_counted_with_the_rest": {"stacks": "0 of 10", "cells_of_the_glass": "0 of 5"}, "definitions": "The barrier for holes is the channel's valence edge less the insulator's, and that for electrons is the insulator's conduction edge less the channel's. By our own rule, the glass's valence edge passes over one filled level for every 20 anions, which in oxides usually puts it 0.2 to 0.7 eV under the highest, and with nitrogen can put it further. Its conduction edge passes over up to as many empty levels that are spread over fewer than ten atoms.", "run_times": ["r²SCAN and HSE06 on the channel's crystal in our DFT code (8 atoms): 8 s on 16 vCPUs (Intel Xeon).", "melt, quench and vibrations of the glass with PET-MAD, 6 runs (122 atoms): 2,942 to 3,242 s each on 4 vCPUs (AMD EPYC).", "r²SCAN relaxation of the glass in our DFT code, 5 runs (122 atoms): 268 to 362 s each on 16 vCPUs (Intel Xeon).", "levels of the glass in our DFT code, once with HSE06 and twice with dielectric-dependent PBE0, 5 runs (122 atoms): 294 to 440 s each on 16 vCPUs (Intel Xeon).", "r²SCAN relaxation of the glass in our DFT code, with no result: 646 s on 16 vCPUs (Intel Xeon).", "melt and quench of the insulator on the channel with PET-MAD, 10 runs (295 atoms): 784 to 2,052 s each on 16 vCPUs (AMD EPYC, Intel Xeon).", "r²SCAN relaxation of the stack in our DFT code, 10 runs (391 atoms): 206 to 407 s each on 16 vCPUs (Intel Xeon)."]}